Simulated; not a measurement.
{"formula": "Gd4C2Cl3", "space_group": "Pnma", "property": "Bader charges", "method": {"name": "r²SCAN, with Bader's analysis of the density", "program": "our DFT code", "known_error": "In our tests on over 100 crystals, our DFT code's and VASP's mean charges of an element differed by 0.01 e in the median, and by about 0.3 e at most, in perchlorates, where our DFT code's match a calculation with all the electrons."}, "notes": ["Sites are numbered by element in the order of the structure's list, and are given only where an element's atoms differ by 0.05 e or more.", "A Bader charge is not an oxidation state: in a salt it's usually smaller, and in an alloy it also counts how the atoms share the space.", "Our own script averages the atoms' charges, and gives any maximum of the density on a bond between two like atoms of a non-metal or metalloid to those atoms.", "Electrons between the atoms, as in an electride, count as an atom's unless the density has a maximum there.", "The remaining notes are on the crystal's structure and ground state.", "Without a U, r²SCAN can turn an insulating oxide or halide with moments into a metal.", "r²SCAN can choose the wrong magnetic order in a metal."], "caution": "The crystal's structure or ground state is in some doubt; see the notes after the results.", "values": {"mean_charges_e": {"Gd": 1.68, "C": -2.16, "Cl": -0.79}, "charges_of_unlike_sites_e": {"Gd1": 1.64, "Gd2": 1.71, "Gd3": 1.66, "Gd4": 1.7, "Cl1": -0.81, "Cl2": -0.82, "Cl3": -0.75}, "mean_basin_volumes_Å3": {"Gd": 17.2, "C": 19.5, "Cl": 28.9}}, "structure": {"cell": {"a": 10.66, "b": 3.691, "c": 19.867}, "sites": [["Gd", "4c", 0.1014, 0.25, 0.1672], ["Gd", "4c", 0.1246, 0.25, 0.3357], ["Gd", "4c", 0.1369, 0.25, 0.7562], ["Gd", "4c", 0.1393, 0.25, 0.9275], ["C", "4c", 0.3644, 0.25, 0.3488], ["C", "4c", 0.3874, 0.25, 0.7494], ["Cl", "4c", 0.3616, 0.25, 0.1452], ["Cl", "4c", 0.3782, 0.25, 0.5471], ["Cl", "4c", 0.3881, 0.25, 0.9452]], "relaxed_in": "r²SCAN", "starting_structure": "a calculated one from the Materials Project"}, "ground_state": {"method": "r²SCAN", "program": "our DFT code", "energy_above_hull_meV_per_atom": 0, "magnetic_order": "antiferromagnetic", "kind_of_order_is_decided_in_this_method": false}, "notes_on_the_results": {"notes": ["The remaining notes are on the crystal's structure and ground state.", "The magnetic order is undecided, since the lowest states are too close to rank with confidence."]}, "run_times": {"this_property": ["Our DFT code, r²SCAN single point with Bader charges (36 atoms, 128 k-points, spin-polarised): 14 min on 16 vCPUs (AMD EPYC)."]}}